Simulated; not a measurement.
{"formula": "Sr3AlP3", "space_group": "Cmce", "property": "point defect", "of": {"defect": "Sr vacancy", "site": ["Sr", "8f", 0, 0.1688, 0.1529]}, "method": {"name": "HSE06 supercell at one k-point, with the atoms held where r²SCAN+rVV10 left them after a search in PBEsol, and corrected for its size", "program": "VASP 6.6.1, with our DFT code for the band gap and the permittivities, and pydefect 0.10.1 for the correction", "known_error": "This sort of defect wasn't checked systematically, but donors' levels deeper than 0.1 eV were 0.3 eV from measured ones on average, and anion vacancies' 0.5 eV; it binds localised holes less deeply than our study in r²SCAN, by up to 2 eV in the widest gaps."}, "notes": ["Charges from +4 to −2 were calculated, in a supercell of 56 atoms whose images lie 9.9 Å apart. There, at one mean-value k-point, away from Γ, VASP relaxed 37 defect structures with PBEsol, and then, with r²SCAN+rVV10, the best at each charge that the defect held. A relaxation stops, often at its first step in the second functional, once it is predicted to gain under 4 meV more in the first or 8 meV in the second, and that gain is counted. One that runs out of steps may have up to 50 meV left. The size correction (after Kumagai and Oba) uses a static permittivity of 14.5 to 16.3 by axis. Of two sites it is on the one that is lowest at a charge of −2, by 0.22 eV in PBEsol. Its other charges were started only there, and on another site its levels may differ.", "VASP then ran HSE06 on six of the defect's structures and on the perfect cell, with the atoms held. Those are the states that were stable in r²SCAN or might become so, and the hybrid hasn't tested any other charge. The valence-band top is the perfect cell's highest level, moved by r²SCAN's step from its k-point to the true top, and the gap of 1.8 eV is HSE06's by our DFT code.", "The remaining notes are on the crystal's structure and ground state.", "The gap in r²SCAN+rVV10 is typically 20 to 30% too narrow, by our tests."], "caution": "Some of these results are doubtful; see the notes after them.", "structure": {"cell": {"a": 18.642, "b": 6.435, "c": 12.372}, "sites": [["Sr", "8f", 0, 0.1688, 0.1529], ["Sr", "16g", 0.1772, 0.1848, 0.8684], ["Al", "8d", 0.4159, 0, 0], ["P", "8f", 0, 0.2075, 0.4003], ["P", "16g", 0.1576, 0.2004, 0.6189]], "relaxed_in": "r²SCAN+rVV10", "starting_structure": "a calculated one from the Alexandria database"}, "values": {"host_band_gap_eV": 1.79, "stable_charges": null, "transition_levels": [{"charges": "+4/+2", "above_valence_band_eV": null, "below_conduction_band_eV": null}, {"charges": "+2/-1", "above_valence_band_eV": null, "below_conduction_band_eV": null}, {"charges": "-1/-2", "above_valence_band_eV": 0.6, "below_conduction_band_eV": 1.19}]}, "ground_state": {"method": "r²SCAN+rVV10", "program": "our DFT code", "energy_above_hull_meV_per_atom": 0, "magnetic_order": "none"}, "notes_on_the_results": {"notes": ["As the Fermi level rises through the gap, the defect's charge seems to go from +4 to +2, then −1, then −2. (+4/+2) isn't settled, and came out 0.20 eV above the valence-band top and 1.59 eV below the conduction-band bottom. It takes more than one electron at once (negative U), and there the charge +3 lies 0.27 eV higher. (+2/−1) isn't settled: at a charge of +1, its electron might trap itself in so polar a crystal, and no distortion that would trap it was calculated. The charge of +2 may not be stable at all, since the state at a charge of 0 may lie lower. The charge of −1 may not be stable at all, since the state at a charge of +1 may lie lower. (−1/−2) lies 0.60 eV above the valence-band top and 1.19 eV below the conduction-band bottom.", "Counting from the valence-band top, the study from r²SCAN+rVV10's energies, in the same gap, has (+4/+2) at 0.17 eV; (+2/−1) unsettled at 0.19 eV; (−1/−2) at 0.69 eV. That study's energy at a charge of −1 isn't plain r²SCAN's, whose self-interaction tends to spread a carrier. The trapped hole's energy is taken from its orbital, as calculated in the same structure without that carrier. Not all of that study's levels are settled.", "At a charge of −2, its 6 nearest P (at first 3.04 to 3.53 Å away) move about 0.1 Å outwards, and its 2 nearest Al (at first 3.25 Å away) move about 0.2 Å inwards. At a charge of −1, with one unpaired electron and 61% of the atoms' spin on one P, its 6 nearest P (at first 3.04 to 3.53 Å away) move about 0.1 Å outwards, and its 2 nearest Al (at first 3.25 Å away) move about 0.2 Å inwards. At a charge of +2, one P atom nearby moves 2.7 Å, and then has 2 P at 2.22 to 2.30 Å and 1 Al at 2.54 Å. At a charge of +4, one P atom nearby moves 3.1 Å, into the empty site, and then has 3 P at 2.30 Å.", "With self-interaction taken out, the study in r²SCAN traps a hole 0.69 eV from the valence-band top, at a charge of −1. Methods can differ by half an eV or more on such a carrier, even on one structure.", "At a charge of 0 or above, the vacancy's holes can bond the anions around it in many ways. So further starting structures brought those anions together, or moved one towards the empty site. The most promising new structures, if any, were also relaxed in r²SCAN+rVV10, and count where it finds them clearly lower. A still lower one isn't ruled out. That near the valence-band top, and at so high a charge, (+4/+2) may not lie in the gap at all, given the error of the correction for the cell's size.", "These further numbers aren't settled. By HSE06's own states, at +4, +3, +2, −1 and −2, (+2/−1) lies 0.30 eV above the valence-band top.", "At a charge of +4 it has in effect become P on Sr's site beside a vacancy of P. No barrier to that change was calculated, so a plain vacancy may persist, with other levels. Only the nearest neighbours are listed, so longer bonds may be left out.", "The remaining notes are on the crystal's structure and ground state.", "Learned potentials relaxed some other structures of this formula and put them higher, and DFT didn't calculate them, so one may still be lower."]}, "run_times": {"this_property": ["Our DFT code, r²SCAN single point (28 atoms, 12 k-points): 15 s on 4 vCPUs (AMD EPYC).", "Our DFT code, r²SCAN single point (28 atoms, 48 k-points): 19 s on 16 vCPUs (AMD EPYC).", "Our DFT code, r²SCAN single point with band energies (28 atoms, 12 k-points, bands at 31 k-points): 17 s on 16 vCPUs (AMD EPYC).", "Our DFT code, r²SCAN single point with band energies (28 atoms, 12 k-points, bands at 4 k-points): 19 s on 4 vCPUs (AMD EPYC).", "Our DFT code, HSE06 single point (28 atoms, 12 k-points): 90 s on 32 vCPUs (AMD EPYC).", "Our DFT code, r²SCAN single point with band energies (28 atoms, 45 k-points, bands at 4 k-points): 10 s on 16 vCPUs (AMD EPYC).", "Our DFT code, r²SCAN DFPT Γ-point phonons, permittivity and Born charges with their ground state (28 atoms, 45 k-points, further k-points of its own for the field's response): 3.6 min on 16 vCPUs (AMD EPYC).", "pydefect, finite-size charge corrections, 44 runs: 2 to 4 s each on 4 vCPUs, summing to 2.0 min.", "Its runs, timed or not, include those on the perfect crystal, and the semilocal search for the defect's structures."]}}